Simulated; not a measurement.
{"formula": "La3AuIn2", "space_group": "P4/mmm", "property": "orbital make-up of the electronic states", "method": {"name": "r²SCAN, with Löwdin's projections of the states", "program": "our DFT code", "known_error": "In our tests on 61 crystals, our DFT code and VASP agreed within 0.05 eV on a centre and 1 point on a share nine times in ten, but another choice of orbitals often changes a share by 10 to 60% of itself, and typically moves a centre by 0.1 eV, or by 0.3 for an early metal's d and 0.7 for a metal's p."}, "notes": ["Our DFT code projects the states on free atoms' orbitals, made orthogonal by Löwdin's method, and our own script averages over energy, so counts and shares are approximate.", "A shell's centre is the mean energy of the middle 80% of its filled states, over all its element's atoms, and its marks are the means around their 10% and 90% points. Its count includes its share of the bonds, so a formally empty shell has one too.", "Energies are from the Fermi level, and states are counted down to −12 eV, or −17 for La 5d, In 5s and In 5p. A shell may have gaps between its marks, so its centre is a mean and needn't be a level. Weight in a distant band can pull a mark far out, and the centre too.", "Densities of states are of both spins, and are converged to about 5%, except beside narrow peaks and in dips. Those at the Fermi level are averaged over about 0.1 eV, so beside a steep edge they take in its tail.", "The rest of the states lies in shells that aren't named, such as most elements' outer s, or in no orbital, as between the atoms. Most metals' empty p shells aren't projected on, so their neighbours' counts and shares take in part of that weight.", "The d shell of La is wide enough to take in part of the neighbours' states, so its weight in the filled states and at the Fermi level can be too high.", "The f shell of La is empty in the free atom, so its count is mixed in from other states, and its weight in the filled states and at the Fermi level depends much on the projection.", "These states are calculated without spin–orbit coupling, which would split Au 5d and In 5p."], "caution": "The crystal's structure or ground state is in some doubt; see the notes after the results.", "values": {"filled_shells": {"La 5d": {"electrons_per_atom": 2.2, "centre_eV": -1.92, "lower_mark_eV": -5.2, "upper_mark_eV": -0.2}, "La 4f": {"electrons_per_atom": 0.1, "centre_eV": -1.35, "lower_mark_eV": -4.8, "upper_mark_eV": -0.1}, "Au 5d": {"electrons_per_atom": 9.6, "centre_eV": -4.84, "lower_mark_eV": -5.3, "upper_mark_eV": -4.3}, "In 5s": {"electrons_per_atom": 1.2, "centre_eV": -5.26, "lower_mark_eV": -6.3, "upper_mark_eV": -3.4}, "In 5p": {"electrons_per_atom": 2.0, "centre_eV": -1.38, "lower_mark_eV": -3.8, "upper_mark_eV": -0.4}}, "states_at_the_fermi_level_per_eV_per_atom": 0.77, "mean_states_per_eV_per_atom_in_ranges_from_the_fermi_level": {"−1.5 to 0 eV": 0.76, "−0.3 to 0 eV": 0.79, "0 to 0.3 eV": 0.78, "0 to 1.5 eV": 1.11}, "shares_at_the_fermi_level_percent": {"La 5d": 64, "In 5p": 17, "La 4f": 7, "Au 5d": 2, "In 5s": 2, "the rest": 8}, "states_at_the_fermi_level_per_eV_per_atom_of_its_element": {"La 5d": 0.99, "La 4f": 0.1, "Au 5d": 0.11, "In 5s": 0.038, "In 5p": 0.39}}, "structure": {"cell": {"a": 3.74, "c": 12.656}, "sites": [["La", "1a", 0, 0, 0], ["La", "2g", 0, 0, 0.3492], ["Au", "1d", 0.5, 0.5, 0.5], ["In", "2h", 0.5, 0.5, 0.1754]], "relaxed_in": "r²SCAN", "starting_structure": "a calculated one from the Alexandria database"}, "ground_state": {"method": "r²SCAN", "program": "our DFT code", "energy_above_hull_meV_per_atom": 40, "magnetic_order": "ferromagnetic", "kind_of_order_is_decided_in_this_method": false}, "notes_on_the_results": {"notes": ["Within 1.5 eV of the Fermi level the density of states, per eV and atom and averaged over about 0.1 eV, is highest (1.98) at the upper end of that range. Within 1.5 eV of the Fermi level it is lowest (0.60) at −1.30 eV.", "The remaining notes are on the crystal's structure and ground state.", "The magnetic order is undecided, since the lowest states are too close to rank with confidence. DFT often gives a metal weak moments that the real one lacks, so this one's may not be real."]}, "run_times": {"this_property": ["Our DFT code, r²SCAN single point with density of states (6 atoms, 300 k-points, 1,944-point k-mesh for the density of states, spin-polarised): 31 s on 16 vCPUs (AMD EPYC)."]}}